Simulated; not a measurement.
{"material": "amorphous As₉Se₅₁Te₄₀", "nominal_atomic_percent": {"As": 9.0, "Se": 51.0, "Te": 40.0}, "how_its_cells_were_made": "A learned potential (a NEP) cooled 6 melts of about 100 atoms (starting temperature 1200 K) at 0.7 K/ps, under 0.3 GPa, and another, PET-MAD, annealed them. VASP, in r²SCAN+rVV10 without spin, then relaxed each glass's atoms and volume at 0 K. The melts were cooled under a load, which was chosen to bring six trial glasses near their measured densities. So fast a quench leaves more disorder than a real glass has, and the composition may really crystallise or unmix.", "cell": "Number 5 of 6. One cell's values scatter about the glass's.", "atoms_in_the_cell": {"As": 8, "Se": 50, "Te": 39}, "structure": {"method": "A learned potential's quench, last relaxed in r²SCAN+rVV10 by our DFT code.", "cubic_cell_side_angstrom": 14.621, "positions_angstrom": {"As": [[1.97, 0.38, 2.68], [3.09, 8.1, 8.47], [4.48, 4.01, 9.63], [13.64, 13.18, 4.15], [12.6, 7.61, 3.51], [1.29, 10.43, 12.93], [13.41, 7.63, 10.54], [4.28, 3.28, 5.86]], "Se": [[7.35, 7.6, 11.63], [14.28, 14.28, 2.08], [14.41, 13.92, 11.83], [2.8, 13.13, 3.83], [3.36, 0.24, 12.23], [11.94, 7.14, 1.23], [13.32, 5.42, 4.19], [3.45, 6.05, 1.15], [2.71, 9.11, 14.34], [11.21, 4.93, 7.37], [12.63, 0.37, 5.59], [9.03, 1.5, 13.17], [0.57, 3.82, 1.36], [8.4, 11.81, 2.32], [1.32, 12.69, 6.72], [7.65, 9.64, 8.55], [4.31, 6.85, 10.25], [3.55, 1.29, 7.06], [5.25, 2.17, 3.94], [11.7, 3.26, 0.58], [0.4, 7.94, 3.38], [4.83, 8.3, 6.83], [13.31, 0.54, 10.07], [12.92, 8.07, 6.94], [1.2, 3.48, 9.68], [1.11, 6.01, 0.71], [13.37, 5.91, 12.24], [8.35, 6.37, 2.87], [13.88, 9.39, 13.75], [1.05, 8.36, 10.77], [12.55, 9.56, 11.83], [12.54, 11.19, 1.42], [6.01, 0.89, 0.45], [6.19, 12.46, 2.93], [11.54, 12.41, 3.28], [10.16, 1.71, 9.54], [1.22, 1.56, 4.72], [10.59, 5.9, 9.43], [10.04, 10.07, 5.43], [9.76, 4.92, 13.26], [11.33, 4.12, 4.01], [1.17, 12.42, 14.43], [2.21, 6.29, 7.07], [3.83, 3.71, 11.91], [9.25, 11.96, 13.24], [4.5, 10.71, 10.49], [4.55, 1.46, 9.2], [2.19, 3.68, 4.69], [13.4, 10.2, 6.29], [0.27, 12.03, 8.72]], "Te": [[3.89, 6.82, 3.57], [10.02, 10.01, 9.13], [10.79, 9.39, 0.82], [10.2, 14.24, 5.55], [7.1, 4.3, 10.14], [2.24, 6.09, 11.62], [7.6, 9.54, 5.87], [0.96, 2.33, 13.98], [6.82, 11.64, 12.09], [10.45, 7.57, 6.09], [6.8, 12.79, 5.5], [8.86, 4.09, 6.39], [12.8, 1.98, 13.34], [1.88, 12.91, 10.63], [0.62, 10.29, 4.27], [5.92, 4.65, 13.63], [11.76, 4.17, 11.08], [7.22, 5.73, 7.71], [4.95, 9.35, 3.11], [0.17, 5.24, 8.12], [10.07, 14.51, 11.42], [7.52, 1.52, 9.2], [9.74, 7.36, 12.54], [7.53, 13.16, 8.56], [3.58, 13.37, 14.23], [4.25, 12.26, 8.56], [7.92, 8.72, 2.17], [6.54, 0.96, 12.55], [9.01, 13.6, 0.55], [8.17, 4.67, 0.88], [6.17, 9.22, 13.2], [2.86, 10.88, 1.77], [0.61, 1.23, 8.56], [7.06, 1.05, 5.35], [3.1, 10.64, 6.46], [12.3, 2.03, 2.84], [10.3, 12.8, 8.63], [4.49, 3.03, 0.71], [9.31, 1.36, 3.46]]}}, "density": {"method": "The volume that VASP's r²SCAN+rVV10 gave after the learned potential's quench.", "known_error": "It was about 4% under the measured density in 32 chalcogenide glasses and films.", "g_per_cm3": 5.06}, "thermal_conductivity": {"method": "Calculated by the harmonic theory of Allen and Feldman, in r²SCAN+rVV10 without spin, by our plane-wave PAW DFT code. That relaxed the cell's atoms again at its volume, to 0.003 eV/Å, and found its force constants by perturbation theory, at 300 eV and Γ. They were interpolated to 4×4×4 wavevectors. The long-ranged forces of the Born charges are left out in this cell, where the filled and empty levels at that k-point, which may be a defect's, lie within 0.5 eV, and the levels there are smeared by 0.05 eV. A mode's diffusivity sums its couplings to the others by the heat flux, and we gave that sum's delta function a Gaussian's standard deviation of 0.31 meV, which is four spacings of the lower half of the modes. The modes have Bose–Einstein statistics, and the structure is frozen at every temperature. Anharmonicity, the long free paths of sound waves, any electrons' heat and a film's interfaces are left out.", "known_error": "It usually reads low, and it failed its check on changes. For about 35 chalcogenide glasses and films at room temperature, it gave a median of about 0.75 of the measured value, and 0.6 to 1.15 for eight in ten. Most bulk selenides read about 0.7, as did Ge₂Sb₂Te₅, the best-measured film, while one laboratory's films and two Te-rich glasses mostly read high. It followed the changes among bulk Ge–Ga–Se glasses, but among like tellurides it did worse than assuming none. Other temperatures are unchecked, and many such glasses soften or crystallise below 600 K.", "cautions": ["Some of these results are doubtful; see the notes after them."], "at_300_k_w_per_m_k": 0.14, "along_x_y_and_z_at_300_k_w_per_m_k": [0.133, 0.147, 0.14], "by_temperature_w_per_m_k": {"100 K": 0.131, "150 K": 0.136, "200 K": 0.138, "250 K": 0.139, "300 K": 0.14, "400 K": 0.14, "500 K": 0.14, "600 K": 0.141}, "notes_on_the_results": {"cautions": ["In this cell, some interpolated modes away from Γ are imaginary, and are left out."]}}, "run_times": ["r²SCAN+rVV10 relaxation, perturbation theory and Allen–Feldman sums in our DFT code (97 atoms): 1,177 s on 16 vCPUs (AMD EPYC)."]}